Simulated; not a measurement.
{"formula": "La2Ag2O2SeS", "space_group": "P4mm", "property": "band gap", "method": {"name": "HSE06, without phonons or spin–orbit coupling, but for the values that name the coupling", "program": "dft", "known_error": "In our tests on 80 compounds of Cu or Ag, HSE06 missed the measured gap by 0.35 eV on average, and was usually too narrow."}, "values": {"band_gap_eV": 2.24, "gap_type": "direct", "valence_top_at": "Γ", "conduction_bottom_at": "Γ", "least_direct_gap_eV": 2.24, "band_gap_with_spin_orbit_eV": 2.18}, "structure": {"cell": {"a": 4.099, "c": 9.262}, "sites": [["Ag", "2c", 0.5, 0, 0], ["La", "1a", 0, 0, 0.3545], ["La", "1b", 0.5, 0.5, 0.6179], ["O", "2c", 0.5, 0, 0.4868], ["Se", "1a", 0, 0, 0.7983], ["S", "1b", 0.5, 0.5, 0.1865]], "relaxed_in": "r²SCAN", "starting_structure": "a calculated one from the Open Quantum Materials Database"}, "ground_state": {"method": "r²SCAN", "program": "dft", "energy_above_hull_meV_per_atom": 1, "band_gap_eV": 1.7, "magnetic_order": "none"}, "notes_on_the_results": {"notes": ["The gap with spin–orbit coupling is HSE06's, less the 0.06 eV that the coupling takes from the gap in r²SCAN on this structure."]}, "run_times": {"this_property": ["HSE06 single point (8 atoms, 64 k-points): 18 s on 16 vCPUs (AMD EPYC).", "r²SCAN+SOC single point with band energies (8 atoms, 64 k-points, with a search for the band edges over many further k-points): 27 s on 16 vCPUs (AMD EPYC).", "Together these used 12 vCPU-minutes.", "Of these, the runs added for a study of the band edges with spin–orbit coupling (methods run: r²SCAN+SOC) used 7.2 vCPU-minutes.", "A calculation may also rest on runs that weren't added for it."]}}